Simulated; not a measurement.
{"formula": "NpO2Br2", "space_group": "I4/mmm", "property": "relaxed structure and formation energy", "method": {"name": "r²SCAN+rVV10", "program": "dft", "known_error": "On compounds of Pa to Cm in our tests, with or without rVV10, it missed over 50 measured formation enthalpies by 0.07 to 0.08 eV per atom and 147 volumes by 2.2% on average."}, "notes": ["A learned potential took the relaxation's first steps, and DFT finished it. No distortion of lower symmetry was looked for, except any that an order of spins or orbitals brings, so the crystal may be unstable against one.", "The values with spin–orbit coupling rest on a further run, with no atom moved and the spins started along c. All the others leave it out. With Pa to Cm we haven't tested the coupling's effect on the formation energy against measurement, and it can differ much between functionals and between programs.", "The hull is built from a list of measured and predicted phases of these elements, in the same method. Most of those were relaxed by a learned potential and then loosely by DFT, which in a few left the potential's cell as it was.", "In our tests the cohesive energies of Th to Cm missed by up to 1 eV per atom.", "The formation energy is relative to α-Np, O₂ molecules and solid Br₂.", "Our list of phases has no other structure of this formula, so none was compared.", "A partly filled 5f shell has several states in r²SCAN, and a calculation can end in one that is up to 0.1 eV per atom above the lowest, with another gap and another ranking of the magnetic orders.", "The moments on neptunium are the spins alone, without the orbital moment, which opposes the spin and is usually as large or larger. The real moments on neptunium, and their order, may be quite different, or they may vanish.", "Neptunium has no stable isotope, so this crystal is radioactive.", "Its gap is called direct or indirect in the zone of the magnetic cell, which is twice as large as the crystal's primitive cell and folds its bands. r²SCAN puts the filled 5f levels of neptunium too high and the empty ones too low, so the real gap may be much wider than r²SCAN's, as it was by 1.5 to 2 eV in our tests of three dioxides.", "With spin–orbit coupling a gap in r²SCAN+rVV10 is usually too narrow, so it needn't be nearer the real one than the gap without.", "r²SCAN+rVV10 can choose the wrong magnetic order, or give one to a crystal that really has none."], "values": {"formation_energy_eV_per_atom": -2.097, "energy_above_hull_meV_per_atom": 126, "cohesive_energy_eV_per_atom": 4.81, "band_gap_eV": 1.14, "gap_is_direct": true, "least_direct_gap_eV": 1.14, "density_g_per_cm3": 5.53, "volume_Å3_per_atom": 25.74, "magnetic_order": "antiferromagnetic", "kind_of_order_is_decided_in_this_method": true, "net_moment_μB_per_formula_unit": 0.0, "formation_energy_with_spin_orbit_eV_per_atom": -2.15, "band_gap_with_spin_orbit_eV": 0.55, "dimensions_of_bonding": 2, "is_polar": false, "nearest_neighbours_Å": {"Np–O": 2.03, "Np–Br": 2.63}, "neighbours": {"Np": "4 O at 2.03 Å and 2 Br at 2.63 Å [NpO₄Br₂ octahedron]", "O": "2 Np at 2.03 Å (180° apart)", "Br": "1 Np at 2.63 Å"}, "lowest_mixture_of_other_formulas": [{"formula": "NpO2", "space_group": "Fm-3m", "share_of_atoms": 0.6, "formation_energy_eV_per_atom": -3.705, "structure_is_from": "the Materials Project"}, {"formula": "Br2", "share_of_atoms": 0.4}], "energy_above_that_mixture_meV_per_atom": 126}, "structure": {"cell": {"a": 4.066, "c": 15.565}, "sites": [["Np", "2a", 0, 0, 0], ["O", "4c", 0, 0.5, 0], ["Br", "4e", 0, 0, 0.1691]], "relaxed_in": "r²SCAN+rVV10", "before_relaxation": {"source": "a guess, made by putting other elements into another crystal's structure, and relaxing or resizing it with learned potentials", "space_group": "I4/mmm", "cell": {"a": 4.08, "c": 16.261}, "sites": [["Np", "2a", 0, 0, 0], ["O", "4c", 0, 0.5, 0], ["Br", "4e", 0, 0, 0.1616]]}}, "notes_on_the_results": {"notes": ["Through its 4 O and 2 Br, Np shares corners with 4 Np (Np–O–Np 180°).", "The strongest bonds, judged by their lengths, form layers, and the shortest contact between those is Br–Br at 3.82 Å."]}, "run_times": {"relaxation_and_ground_state": ["The learned potential PET-OMat, first guess at the structure, which DFT may not use (5 atoms): 11 s on 4 vCPUs (AMD EPYC).", "r²SCAN+rVV10 single point, 9 runs: from 14 s (5 atoms, 147 k-points, light settings) to 75 s (5 atoms, 512 k-points, spin-polarised) on 4 vCPUs (Intel Xeon), summing to 6.2 min.", "r²SCAN+rVV10 single point, 4 runs (10 atoms, spin-polarised, light settings): from 15 s to 38 s (both of those: 72 k-points) on 16 vCPUs (Intel Xeon), summing to 96 s.", "r²SCAN+rVV10 relaxation (5 atoms, 147 k-points, spin-polarised, 7 steps): 1.9 min on 4 vCPUs (Intel Xeon).", "r²SCAN+rVV10 relaxation, 2 runs (spin-polarised): 36 s (5 atoms, 400 k-points, 2 steps) and 44 s (10 atoms, 200 k-points, 3 steps) on 16 vCPUs (Intel Xeon).", "r²SCAN+rVV10 single point with band energies, 2 runs (10 atoms, 200 k-points, spin-polarised): 26 s (bands at 18 k-points) and 31 s (bands at 63 k-points) on 16 vCPUs (Intel Xeon).", "r²SCAN+rVV10 single point with band energies (10 atoms, 24 k-points, bands at 9 k-points, spin-polarised): 54 s on 4 vCPUs (Intel Xeon).", "r²SCAN+rVV10+SOC single point with band energies, 2 runs (10 atoms, 24 k-points): 61 s (bands at 9 k-points) and 3.0 min (with a search for the band edges over many further k-points) on 16 vCPUs (Intel Xeon).", "Together these used 2.7 vCPU-hours."]}}